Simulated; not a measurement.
{"formula": "Co2ZrSn", "space_group": "Fm-3m", "property": "surface energy and work function", "of": {"face": "(1 1 1)", "termination": "half a plane of Zr, with Co at 0.90 Å beneath it as cut"}, "method": {"name": "r²SCAN on a slab", "program": "dft", "known_error": "In our r²SCAN tests on four faces of Fe and Ni, work functions were 0.25 to 1.0 eV too low, and Fe's mean surface energy matched measurement; other magnets' are untested."}, "notes": ["The slab was started in the crystal's magnetic order, and no other was tried at the face.", "The surface stress is rough: in our test on one face of a metal, it went from 0.8 to 1.9 N/m with the mesh and the thickness.", "The moments are sizes, for each element's outermost atoms, however deep those lie. Each is within a sphere whose radius is about 0.4 of its atom's shortest bond, so a change in that bond at the face changes the value by that alone.", "The cut leaves half of one plane on each side, and a face that ends in a whole plane can have very different values.", "The cut breaks 23.6 Co–Zr (2.71 Å), 17.7 Co–Co (3.13 Å), 17.7 Zr–Sn (3.13 Å) and 11.8 Co–Sn (2.71 Å) bonds per nm², for the two new faces together.", "The slab is bare and stoichiometric. A learned potential (PET-OMat) chose its cut and starting positions, from which r²SCAN relaxed it. A reconstruction may have been missed, and no other thickness was tried.", "The values leave out spin–orbit coupling.", "The remaining notes are on the crystal's structure and ground state.", "r²SCAN can give a metal moments that are too large, or that the real one lacks, and can choose the wrong order."], "values": {"surface_energy_J_per_m2": 2.46, "work_function_eV": 3.02, "tensile_surface_stress_averaged_over_directions_N_per_m": 1.0, "outer_atoms_move_out_from_slab_middle_A": {"Zr": -0.17}, "moment_within_spheres_of_topmost_atoms_μB": {"Co": 1.36}, "their_moment_within_spheres_in_the_crystal_μB": {"Co": 1.25}}, "structure": {"cell": {"a": 6.261}, "sites": [["Co", "8c", 0.25, 0.25, 0.25], ["Zr", "4a", 0, 0, 0], ["Sn", "4b", 0.5, 0.5, 0.5]], "relaxed_in": "r²SCAN", "starting_structure": "a measured one from the Crystallography Open Database", "slab": {"atoms": 24, "thickness_A": 10.8, "surface_cell": {"a": 4.43, "b": 7.67, "gamma": 90.0}}}, "ground_state": {"method": "r²SCAN", "program": "dft", "energy_above_hull_meV_per_atom": 0, "magnetic_order": "ferromagnetic"}, "notes_on_the_results": {"notes": ["Another cut of this face gives 2.2 J/m², as the mean of its two sides.", "Another cut of this face gives 2.21 J/m², as the mean of its two sides."]}, "run_times": {"this_property": ["The learned potential PET-OMat, first guess at the structure, which DFT may not use (4 atoms): 7 s on 4 vCPUs (Intel Xeon).", "The learned potential PET-OMat, screening and relaxations of candidate slabs, 3 runs (at most 96 atoms): from 17 s (1 face) to 76 s (8 faces) on 16 vCPUs, summing to 2.0 min.", "r²SCAN relaxation in a fixed cell, 6 runs (spin-polarised, cell with vacuum): from 27 s (16 atoms, 81 k-points, 5 steps) to 2.9 min (24 atoms, 45 k-points, 6 steps) on 16 vCPUs (AMD EPYC), summing to 8.8 min.", "r²SCAN single point, 8 runs (spin-polarised): from 22 s (12 atoms, 169 k-points, cell with vacuum) to 4.2 min (24 atoms, 104 k-points, cell with vacuum) on 16 vCPUs (AMD EPYC), summing to 11 min.", "r²SCAN single point, 3 runs (4 atoms, spin-polarised): from 54 s (3,042 k-points) to 2.4 min (3,510 k-points) on 4 vCPUs (AMD EPYC), summing to 4.3 min.", "Together these used 6.1 vCPU-hours.", "These runs were for 6 cuts of its faces together."]}}